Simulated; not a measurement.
{"formula": "Sc6UO12", "space_group": "R-3", "property": "effective masses", "method": {"name": "r²SCAN without spin–orbit coupling or phonons, as the bare bands' conductivity masses, averaged over each edge's carriers at 300 K", "program": "The DFT code and BoltzTraP2 26.3.1"}, "notes": ["A carrier's mass is the harmonic mean over directions.", "The distance to the next band is the least at one k-point, among the states within 0.1 eV of the edge.", "A density-of-states mass gives the effective density of states at 300 K, and can lie under the conductivity mass where a band isn't parabolic.", "Values are capped at 50 mₑ. A heavier mass is only rough, and the interpolation's noise can make it far too light.", "In reality an actinide's 5f bands are much changed by spin–orbit coupling and by correlation, which are left out, so the figures for any edge that is made of them are only a rough guide.", "Coordinates of k are in the reciprocal axes of the conventional cell.", "The remaining notes are on the crystal's structure and ground state.", "Where empty 5f levels set the gap, that in r²SCAN can be far narrower than a hybrid functional's, and we haven't tested it against measurement.", "With spin–orbit coupling a gap in r²SCAN is usually too narrow, so it needn't be nearer the real one than the gap without."], "caution": "Some of these results are doubtful; see the notes after them.", "values": {"electron_mass_mₑ": "over 50", "electron_masses_by_direction_mₑ": {"in the ab plane": "over 50", "along c": "over 50"}, "electron_density_of_states_mass_mₑ": 21, "effective_density_of_conduction_states_at_300_K_per_cm3": 2.5e+21, "conduction_bottom_at": "zone-boundary point k = (0, 1, 0.5)", "distance_to_the_next_conduction_band_eV": 0.71, "hole_mass_mₑ": 3.2, "hole_masses_by_direction_mₑ": {"in the ab plane": 4.2, "along c": 2.1}, "hole_density_of_states_mass_mₑ": 10, "effective_density_of_valence_states_at_300_K_per_cm3": 8e+20, "valence_top_at": "near k = (0.19, 0.21, 0.1)", "distance_to_the_next_valence_band_eV": 0.0}, "structure": {"cell": {"a": 9.442, "c": 8.784}, "sites": [["Sc", "18f", 0.0274, 0.2446, 0.6358], ["U", "3a", 0, 0, 0], ["O", "18f", 0.0194, 0.1961, 0.8775], ["O", "18f", 0.0221, 0.2127, 0.3917]], "relaxed_in": "r²SCAN", "starting_structure": "a calculated one from the Alexandria database"}, "ground_state": {"method": "r²SCAN", "program": "dft", "energy_above_hull_meV_per_atom": 7, "magnetic_order": "none"}, "notes_on_the_results": {"notes": ["Electrons, whose edge lies at the zone-boundary point k = (0, 1, 0.5): 89 mₑ in the ab plane and 94 along c, with a harmonic mean of 90. Their density-of-states mass, with all bands and valleys, is 21.5 mₑ. At the edge's own wavevector, the next band lies 0.78 eV higher. Among the states within 0.1 eV of the edge, that vertical distance falls to about 0.71 eV.", "With spin–orbit coupling the valence top is at Γ, so the holes' masses may differ from these."], "on_the_method": {"known_error": "We have no test on bands as narrow as its electrons' and holes', whose masses depend strongly on the functional, and whose real carriers often hop as small polarons."}}, "run_times": {"this_property": ["r²SCAN single point with band energies, 5 runs (19 atoms, 54 k-points): from 7 s (bands at 46 k-points) to 17 s (bands at 320 k-points) on 16 vCPUs, summing to 60 s.", "r²SCAN single point with band energies (19 atoms, 54 k-points, bands at 1 k-point): 11 s on 4 vCPUs (Intel Xeon).", "BoltzTraP2, band interpolation and Boltzmann transport (19 atoms, 6 bands, 557 irreducible k-points): 6 s on 4 vCPUs (Intel Xeon).", "Together these used 17 vCPU-minutes."]}}